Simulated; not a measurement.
{"formula": "Mg3Ir4Al7", "space_group": "C2/m", "property": "orbital make-up of the electronic states", "method": {"name": "r²SCAN, with Löwdin's projections of the states", "program": "our DFT code", "known_error": "In our tests on 61 crystals, our DFT code and VASP agreed within 0.05 eV on a centre and 1 point on a share nine times in ten, but another choice of orbitals often changes a share by 10 to 60% of itself, and typically moves a centre by 0.1 eV, or by 0.3 for an early metal's d and 0.7 for a metal's p."}, "notes": ["Our DFT code projects the states on free atoms' orbitals, made orthogonal by Löwdin's method, and our own script averages over energy, so counts and shares are approximate.", "A shell's centre is the mean energy of the middle 80% of its filled states, over all its element's atoms, and its marks are the means around their 10% and 90% points. Its count includes its share of the bonds, so a formally empty shell has one too.", "Energies are from the Fermi level, and states are counted down to −12 eV, or −17 for Al 3p. A shell may have gaps between its marks, so its centre is a mean and needn't be a level. Weight in a distant band can pull a mark far out, and the centre too.", "Densities of states are of both spins, and are converged to about 5%, except beside narrow peaks and in dips. Those at the Fermi level are averaged over about 0.1 eV, so beside a steep edge they take in its tail.", "The rest of the states lies in shells that aren't named, such as most elements' outer s, or in no orbital, as between the atoms. Most metals' empty p shells aren't projected on, so their neighbours' counts and shares take in part of that weight.", "These states are calculated without spin–orbit coupling, which would split Ir 5d."], "values": {"filled_shells": {"Ir 5d": {"electrons_per_atom": 8.4, "centre_eV": -3.13, "lower_mark_eV": -5.0, "upper_mark_eV": -1.6}, "Al 3p": {"electrons_per_atom": 2.3, "centre_eV": -3.78, "lower_mark_eV": -7.5, "upper_mark_eV": -0.7}}, "states_at_the_fermi_level_per_eV_per_atom": 0.31, "mean_states_per_eV_per_atom_in_ranges_from_the_fermi_level": {"−1.5 to 0 eV": 0.37, "−0.3 to 0 eV": 0.33, "0 to 0.3 eV": 0.31, "0 to 1.5 eV": 0.25}, "shares_at_the_fermi_level_percent": {"Al 3p": 48, "Ir 5d": 31, "the rest": 21}, "states_at_the_fermi_level_per_eV_per_atom_of_its_element": {"Ir 5d": 0.34, "Al 3p": 0.3}}, "structure": {"cell": {"a": 13.022, "b": 4.317, "c": 10.015, "beta": 124.74}, "sites": [["Mg", "2a", 0, 0, 0], ["Mg", "4i", 0.3357, 0, 0.2702], ["Ir", "4i", 0.0737, 0, 0.7984], ["Ir", "4i", 0.2465, 0, 0.6799], ["Al", "2c", 0, 0, 0.5], ["Al", "4i", 0.1823, 0, 0.3903], ["Al", "4i", 0.3117, 0, 0.971], ["Al", "4i", 0.4609, 0, 0.7595]], "relaxed_in": "r²SCAN", "starting_structure": "a calculated one from the Alexandria database"}, "ground_state": {"method": "r²SCAN", "program": "our DFT code", "energy_above_hull_meV_per_atom": 75, "magnetic_order": "none"}, "notes_on_the_results": {"notes": ["Within 1.5 eV of the Fermi level the density of states, per eV and atom and averaged over about 0.1 eV, is highest (0.41) at −1.10 eV. Within 1.5 eV of the Fermi level it is lowest (0.18) at +0.85 eV."]}, "run_times": {"this_property": ["Our DFT code, r²SCAN single point with density of states (14 atoms, 9×9×9 k-mesh, 17×17×17 k-mesh for the density of states): 2.6 min on 16 vCPUs (Intel Xeon)."]}}